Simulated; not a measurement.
{"material": "Cr(110) on KCl(110) (rock salt structure)", "family": "metal films on oxides and halides", "design": {"metal": "Cr(110)", "substrate": "KCl(110)"}, "interface": "Cr(110) on KCl(110) (rock salt structure)", "metal_structure": "bcc", "model": "A clean film on a clean face, at 0 K. It is strained to a common cell with at least six of its atoms to a layer, and never to a smaller one or a multiple of that, even where the two lattices match, so it usually meets the face at many different sites. The work of adhesion is the work to part them, or twice the metal's surface energy if that is less. The contact angle follows from it by the Young–Dupré equation.", "method": "r²SCAN+rVV10 with PAW at 450 eV, in our DFT code. The learned potential PET-MAD searched for the face's reconstruction and the film's placing, and DFT relaxed the lowest that it found, with the ceramic's lower half held and the film's outer layers rigid. There is no dipole correction. Each material's crystal and surface energy, and an insulator's band edges, were calculated once beforehand, and aren't among this design's timed runs.", "check_against_measurements": {"summary": "The work of adhesion was compared with published wetting, mostly read at second hand (Harding 1970, Ogino 1973, Li 1992, Gladkikh 2015, and others). Nearly all is of liquid drops, whose works were divided by 0.78, the median ratio of the liquids' measured tensions to the calculated surface energies. On 46 pairs, changes were 0.73 J/m² off, against 0.84 for predicting none, but changes of substrate alone were no better than predicting none, and Fe, Co and Ni on silica came out about 1 J/m² too low. So the least change is supported only for a change of metal. A single contact angle, fitted to all pairs, does better, at 0.60. Pairs that reacted in the laboratory were left out, though some are allowed here, such as Ti on MgO. The angle was not scored, and the height and the barrier are unchecked. Three pairs that were found later, on Y₂O₃ and BaTiO₃, were missed by 0.4 to 0.6 J/m², and leave those figures nearly as they are. Only 16 of the listed crystals were compared, so the rest are unchecked, as are films of Sb, Bi and compounds.", "properties": {"work of adhesion": {"bar": "missed, with an error in a change of 0.73 J/m² where at most 0.45 was allowed, and 73% of signs right where 80% were needed", "least_change_taken_as_resolved": "0.8 J/m²"}}, "failed": {"a work of adhesion's change between two substrates": "an error in a change of 0.68 J/m², against a bar of 0.45 and 0.60 for predicting no change"}}, "warnings": ["This method makes chromium far too magnetic, with 2.4 to 2.8 μB inside test films and a lattice constant of 2.945 Å in our DFT code, and 2.7 μB and 2.950 Å for the crystal in VASP, against a measured 0.62 μB and 2.884 Å (as quoted by Harris-Lee et al. 2021, arXiv:2103.02532). Held nonmagnetic, in cells of other strains, its surface energy was a quarter higher, and its work to part about 0.1 J/m² higher on three oxides and 1.0 higher on one nitride. So its values needn't be real chromium's.", "The pair was screened for reactions by a potential with no spin, which can miss this metal's."], "work_of_adhesion_J_per_m2": 0.6, "work_to_part_J_per_m2": 0.6, "work_to_part_before_sides_relax_J_per_m2": 0.77, "work_to_part_by_PET_MAD_J_per_m2": 0.24, "contact_angle_degrees": 144, "metal_surface_energy_J_per_m2": 3.13, "ceramic_surface_energy_mean_of_both_faces_J_per_m2": 0.36, "first_layer_above_highest_ceramic_atom_angstrom": 2.09, "first_layer_to_nearest_ceramic_atom": {"Cr–K": {"least_angstrom": 3.13, "mean_angstrom": 3.68}, "Cr–Cl": {"least_angstrom": 2.53, "mean_angstrom": 3.28}}, "area_angstrom2": 110.0, "film_principal_strains": [-0.002, -0.002], "angle_as_laid_between_film_shortest_in_plane_bond_and_face_shortest_repeat_degrees": 15.8, "k_mesh": [3, 2, 1], "electron_barrier_with_HSE06_edges_eV": 1.66, "ceramic_HSE06_gap_on_its_mesh_eV": 6.6, "barrier_range_over_the_middle_atoms_eV": 0.88, "barrier_definition": "The bulk's HSE06 conduction edge, lined up on the electrostatic potential at the slab's middle atoms, less the slab's r²SCAN+rVV10 Fermi level. The range is the span of those atoms' line-ups. That span is between single sites of a thin, relaxed slab, and isn't the mean's error. In 101 test designs the innermost atoms alone moved the mean by at most about 0.25 eV.", "bulk_HSE06_and_r2SCAN_edges_seconds_on_16_CPUs": 6, "structure_relaxed_by_PET_MAD": {"cell_angstrom": [[8.818, 0.0, 0.0], [0.0, 12.47, 0.0], [0.0, 0.0, 26.476]], "elements": ["K", "K", "K", "K", "Cl", "Cl", "Cl", "Cl", "K", "K", "K", "K", "Cl", "Cl", "Cl", "Cl", "K", "K", "K", "K", "Cl", "Cl", "Cl", "Cl", "K", "K", "K", "K", "Cl", "Cl", "Cl", "Cl", "Cr", "Cr", "Cr", "Cr", "Cr", "Cr", "Cr", "Cr", "Cr", "Cr", "Cr", "Cr", "Cr", "Cr", "Cr", "Cr", "Cr", "Cr", "Cr", "Cr", "Cr", "Cr", "Cr", "Cr", "Cr", "Cr", "Cr", "Cr", "Cr", "Cr", "Cr", "Cr", "Cr", "Cr", "Cr", "Cr", "Cr", "Cr", "Cr", "Cr", "Cr", "Cr", "Cr", "Cr", "Cr", "Cr", "Cr", "Cr", "Cr", "Cr", "Cr", "Cr", "Cr", "Cr", "Cr", "Cr", "Cr", "Cr", "Cr", "Cr", "Cr", "Cr", "Cr", "Cr", "Cr", "Cr", "Cr", "Cr", "Cr", "Cr", "Cr", "Cr"], "positions_angstrom": [[2.203, 3.114, 5.544], [2.203, 9.35, 5.544], [6.612, 3.114, 5.544], [6.612, 9.35, 5.544], [2.207, 12.466, 5.5], [2.207, 6.231, 5.5], [6.616, 12.466, 5.5], [6.616, 6.231, 5.5], [0.0, 0.0, 7.645], [0.0, 6.235, 7.645], [4.409, 0.0, 7.645], [4.409, 6.235, 7.645], [0.0, 3.118, 7.645], [0.0, 9.353, 7.645], [4.409, 3.118, 7.645], [4.409, 9.353, 7.645], [2.289, 3.091, 9.95], [2.201, 9.335, 9.921], [6.607, 3.099, 9.918], [6.701, 9.326, 9.951], [2.166, -0.002, 9.895], [2.18, 6.194, 9.882], [6.588, -0.041, 9.88], [6.575, 6.233, 9.895], [-0.08, -0.131, 12.057], [-0.044, 6.3, 12.0], [4.366, 0.065, 12.0], [4.332, 6.1, 12.057], [8.734, 2.982, 13.075], [8.962, 9.321, 12.189], [4.552, 3.082, 12.189], [4.325, 9.215, 13.076], [13.226, 10.794, 14.996], [9.307, 9.42, 14.818], [14.245, 8.009, 14.972], [12.202, 13.572, 15.129], [8.315, 12.144, 15.149], [11.331, 16.394, 15.127], [16.14, 14.889, 14.986], [10.359, 19.112, 15.117], [15.167, 17.727, 15.116], [15.744, 10.163, 15.126], [11.73, 8.65, 14.985], [7.791, 7.335, 15.13], [14.764, 12.873, 15.116], [10.754, 11.49, 15.116], [13.715, 15.655, 14.821], [9.839, 14.249, 14.974], [12.727, 18.384, 15.149], [8.812, 17.027, 14.996], [15.169, 11.484, 16.948], [11.234, 10.099, 16.914], [16.192, 8.736, 16.915], [14.222, 14.253, 16.936], [10.294, 12.863, 16.955], [13.232, 17.038, 16.96], [9.297, 15.642, 16.947], [12.268, 7.342, 16.948], [8.324, 18.425, 16.934], [13.706, 9.408, 16.946], [9.814, 8.018, 16.936], [14.703, 19.097, 16.957], [12.733, 12.19, 16.934], [8.824, 10.803, 16.961], [11.783, 14.971, 16.916], [7.859, 13.578, 16.947], [10.759, 17.718, 16.948], [15.643, 16.335, 16.914], [13.226, 10.794, 18.894], [9.307, 9.409, 18.894], [14.206, 8.023, 18.894], [12.247, 13.566, 18.894], [8.328, 12.18, 18.894], [11.267, 16.337, 18.894], [16.166, 14.951, 18.894], [10.287, 19.108, 18.894], [15.186, 17.722, 18.894], [15.676, 10.102, 18.894], [11.757, 8.716, 18.894], [7.838, 7.33, 18.894], [14.696, 12.873, 18.894], [10.777, 11.487, 18.894], [13.716, 15.644, 18.894], [9.797, 14.258, 18.894], [12.736, 18.415, 18.894], [8.817, 17.03, 18.894], [15.186, 11.487, 20.976], [11.267, 10.102, 20.976], [16.166, 8.716, 20.976], [14.206, 14.258, 20.976], [10.287, 12.873, 20.976], [13.226, 17.03, 20.976], [9.307, 15.644, 20.976], [12.247, 7.33, 20.976], [8.328, 18.415, 20.976], [13.716, 9.409, 20.976], [9.797, 8.023, 20.976], [14.696, 19.108, 20.976], [12.736, 12.18, 20.976], [8.817, 10.794, 20.976], [11.757, 14.951, 20.976], [7.838, 13.566, 20.976], [10.777, 17.722, 20.976], [15.676, 16.337, 20.976]]}, "structure_relaxed_by_DFT": {"cell_angstrom": [[8.818, 0.0, 0.0], [0.0, 12.47, 0.0], [0.0, 0.0, 26.476]], "elements": ["K", "K", "K", "K", "Cl", "Cl", "Cl", "Cl", "K", "K", "K", "K", "Cl", "Cl", "Cl", "Cl", "K", "K", "K", "K", "Cl", "Cl", "Cl", "Cl", "K", "K", "K", "K", "Cl", "Cl", "Cl", "Cl", "Cr", "Cr", "Cr", "Cr", "Cr", "Cr", "Cr", "Cr", "Cr", "Cr", "Cr", "Cr", "Cr", "Cr", "Cr", "Cr", "Cr", "Cr", "Cr", "Cr", "Cr", "Cr", "Cr", "Cr", "Cr", "Cr", "Cr", "Cr", "Cr", "Cr", "Cr", "Cr", "Cr", "Cr", "Cr", "Cr", "Cr", "Cr", "Cr", "Cr", "Cr", "Cr", "Cr", "Cr", "Cr", "Cr", "Cr", "Cr", "Cr", "Cr", "Cr", "Cr", "Cr", "Cr", "Cr", "Cr", "Cr", "Cr", "Cr", "Cr", "Cr", "Cr", "Cr", "Cr", "Cr", "Cr", "Cr", "Cr", "Cr", "Cr", "Cr", "Cr"], "positions_angstrom": [[2.203, 3.114, 5.544], [2.203, 9.35, 5.544], [6.612, 3.114, 5.544], [6.612, 9.35, 5.544], [2.207, 12.466, 5.5], [2.207, 6.231, 5.5], [6.616, 12.466, 5.5], [6.616, 6.231, 5.5], [0.0, 0.0, 7.645], [0.0, 6.235, 7.645], [4.409, 0.0, 7.645], [4.409, 6.235, 7.645], [0.0, 3.118, 7.645], [0.0, 9.353, 7.645], [4.409, 3.118, 7.645], [4.409, 9.353, 7.645], [2.23, 3.098, 9.933], [2.203, 9.335, 9.919], [6.611, 3.1, 9.919], [6.639, 9.334, 9.933], [2.194, -0.011, 9.811], [2.2, 6.21, 9.799], [6.608, -0.025, 9.799], [6.603, 6.224, 9.811], [-0.025, -0.103, 11.893], [-0.002, 6.283, 11.875], [4.406, 0.048, 11.875], [4.384, 6.132, 11.893], [8.71, 3.002, 12.775], [8.854, 9.332, 12.081], [4.445, 3.096, 12.081], [4.302, 9.236, 12.775], [13.236, 10.797, 14.858], [9.317, 9.428, 14.666], [14.232, 8.05, 14.853], [12.263, 13.557, 14.923], [8.334, 12.195, 14.981], [11.297, 16.377, 14.908], [16.122, 14.915, 14.81], [10.311, 19.081, 14.915], [15.17, 17.754, 14.891], [15.706, 10.142, 14.908], [11.713, 8.68, 14.81], [7.854, 7.322, 14.922], [14.72, 12.846, 14.915], [10.761, 11.518, 14.891], [13.726, 15.663, 14.667], [9.823, 14.285, 14.853], [12.743, 18.43, 14.981], [8.828, 17.032, 14.858], [15.178, 11.485, 16.982], [11.256, 10.098, 16.935], [16.179, 8.725, 16.958], [14.22, 14.276, 16.945], [10.296, 12.886, 16.978], [13.236, 17.023, 16.969], [9.301, 15.646, 16.959], [12.252, 7.345, 16.974], [8.331, 18.417, 16.974], [13.71, 9.41, 16.959], [9.811, 8.041, 16.945], [14.706, 19.121, 16.977], [12.74, 12.182, 16.974], [8.827, 10.788, 16.969], [11.77, 14.96, 16.958], [7.843, 13.58, 16.974], [10.769, 17.72, 16.982], [15.665, 16.334, 16.935], [13.229, 10.799, 19.058], [9.31, 9.413, 19.058], [14.209, 8.028, 19.058], [12.249, 13.57, 19.058], [8.33, 12.184, 19.058], [11.27, 16.341, 19.058], [16.168, 14.956, 19.058], [10.29, 19.112, 19.058], [15.188, 17.727, 19.058], [15.678, 10.106, 19.058], [11.759, 8.72, 19.058], [7.84, 7.335, 19.058], [14.699, 12.877, 19.058], [10.78, 11.492, 19.058], [13.719, 15.648, 19.058], [9.8, 14.263, 19.058], [12.739, 18.42, 19.058], [8.82, 17.034, 19.058], [15.188, 11.492, 21.14], [11.27, 10.106, 21.14], [16.168, 8.721, 21.14], [14.209, 14.263, 21.14], [10.29, 12.877, 21.14], [13.229, 17.034, 21.14], [9.31, 15.648, 21.14], [12.249, 7.335, 21.14], [8.33, 18.42, 21.14], [13.719, 9.413, 21.141], [9.8, 8.028, 21.141], [14.699, 19.112, 21.141], [12.739, 12.184, 21.141], [8.82, 10.799, 21.141], [11.759, 14.956, 21.141], [7.84, 13.57, 21.141], [10.78, 17.727, 21.141], [15.678, 16.341, 21.141]]}, "notes_on_the_results": {"warnings": ["The ceramic's highest atom, from which the height is taken, is one Cl that stands 0.74 Å higher than the top of the bare face. It needn't have risen alone."]}, "run_times": ["search of a film's placings with PET-MAD (104 atoms): 52 s on 16 vCPUs (AMD EPYC).", "r²SCAN+rVV10 relaxation of a slab in our DFT code (104 atoms): 631 s on 60 vCPUs (AMD EPYC).", "r²SCAN+rVV10 relaxation of a slab in our DFT code, 5 runs (32 to 72 atoms): 31 to 270 s each on 16 vCPUs (AMD EPYC, Intel Xeon).", "r²SCAN+rVV10 levels of a slab in our DFT code (104 atoms): 115 s on 60 vCPUs (AMD EPYC)."]}